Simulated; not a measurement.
{"formula": "C8H12N2S4", "space_group": "P2_1/c", "property": "relaxed structure and formation energy", "method": {"name": "r²SCAN+rVV10", "program": "dft", "known_error": "On molecular and organic crystals with hydrogen in our tests, none with a Hubbard U, it put 14 formation energies 0.1 eV per atom below their measured enthalpies, and made volumes 5% too small, on average. Its competing phases and elements may have used any of our builds. Put on one zero, their energies agreed within 0.13 meV per atom in nine of ten, but about one magnetic run in fifty ended in another state."}, "notes": ["The hull is built from a list of measured and predicted phases of these elements, in the same method. Most of those were relaxed by a learned potential and then loosely by DFT, which in a few left the potential's cell as it was.", "The formation energy leaves out zero-point energy, which matters with so much hydrogen.", "The cohesive energy is relative to free atoms, and not to free molecules.", "An organic compound can lie far above the hull and still keep, since its bonds change only over high barriers.", "The groups are judged by their atoms' distances, and leave out bonds to metals.", "A label such as C1 counts that element's sites, in the structure's order.", "The formation energy is relative to graphite, H₂ molecules, N₂ molecules and orthorhombic S₈.", "Our list of phases has no other structure of this formula, so none was compared.", "In a crystal of molecules, the gap in r²SCAN+rVV10 was typically 35 to 45% narrower than by G₀W₀ in our tests."], "values": {"formation_energy_eV_per_atom": -0.03, "energy_above_hull_meV_per_atom": 189, "cohesive_energy_eV_per_atom": 4.32, "band_gap_eV": 3.92, "gap_is_direct": false, "least_direct_gap_eV": 3.93, "density_g_per_cm3": 1.6, "volume_Å3_per_atom": 10.53, "magnetic_order": "none", "covalent_groups_of_non_metals_per_formula_unit": {"C8H12N2S4": 1}, "dimensions_of_bonding": 0, "is_polar": false, "nearest_neighbours_Å": {"C–H": 1.09, "C–N": 1.27, "C–S": 1.75}, "neighbours": {"C1 and C4": "2 H at 1.09 Å (110° apart), 1 C at 1.51 to 1.54 Å and 1 S at 1.82 Å (C–C–S 105 to 112°)", "C2": "2 H at 1.09 and 1.10 Å (107° apart), 1 N at 1.46 Å and 1 C at 1.54 Å (N–C–C 111°)", "C3": "1 N at 1.27 Å and 2 S at 1.75 and 1.78 Å", "H1, H2, H3, H4, H5 and H6": "1 C at 1.09 to 1.10 Å", "N": "2 C at 1.27 and 1.46 Å (112° apart)", "S1 and S2": "2 C at 1.75 to 1.82 Å (89 to 100° apart)"}, "lowest_mixture_of_other_formulas": [{"formula": "(NH4)2S5", "space_group": "P2_1/c", "share_of_atoms": 0.433, "formation_energy_eV_per_atom": -0.3, "structure_is_from": "the Materials Project"}, {"formula": "C", "share_of_atoms": 0.269}, {"formula": "CH4", "space_group": "I-43m", "share_of_atoms": 0.192, "formation_energy_eV_per_atom": -0.258, "structure_is_from": "the Materials Project"}, {"formula": "(NH4)2S", "space_group": "Fm-3m", "share_of_atoms": 0.106, "formation_energy_eV_per_atom": -0.377, "structure_is_from": "OQMD"}], "energy_above_that_mixture_meV_per_atom": 189}, "structure": {"cell": {"a": 5.539, "b": 9.918, "c": 10.036, "beta": 96.53}, "sites": [["C", "4e", -0.0098, 0.2017, 0.3712], ["C", "4e", 0.0184, 0.7233, 0.2813], ["C", "4e", 0.2722, 0.0614, 0.2461], ["C", "4e", 0.4379, 0.5591, 0.5296], ["H", "4e", 0.0088, 0.2045, 0.9279], ["H", "4e", 0.0524, 0.1769, 0.6963], ["H", "4e", 0.167, 0.6458, 0.102], ["H", "4e", 0.206, 0.7192, 0.3279], ["H", "4e", 0.2424, 0.5577, 0.4996], ["H", "4e", 0.5147, 0.6547, 0.501], ["N", "4e", 0.1265, 0.122, 0.159], ["S", "4e", 0.2615, 0.1006, 0.4182], ["S", "4e", 0.4861, 0.5591, 0.7115]], "relaxed_in": "r²SCAN+rVV10", "before_relaxation": {"source": "a measured one from the Crystallography Open Database", "space_group": "P2_1/c", "cell": {"a": 5.817, "b": 10.001, "c": 10.216, "beta": 95.19}, "sites": [["C", "4e", 0.0053, 0.1979, 0.3712], ["C", "4e", 0.0046, 0.7215, 0.2758], ["C", "4e", 0.272, 0.0627, 0.2439], ["C", "4e", 0.4363, 0.5574, 0.5288], ["H", "4e", 0.0146, 0.2178, 0.9183], ["H", "4e", 0.0506, 0.1891, 0.7077], ["H", "4e", 0.1311, 0.6503, 0.1064], ["H", "4e", 0.1634, 0.7152, 0.3134], ["H", "4e", 0.273, 0.5503, 0.5004], ["H", "4e", 0.4919, 0.6412, 0.4958], ["N", "4e", 0.1365, 0.1234, 0.1609], ["S", "4e", 0.2616, 0.0991, 0.4129], ["S", "4e", 0.4752, 0.5581, 0.7074]]}}, "measured": ["Measured at an unlisted temperature: a = 5.817 Å, b = 10.001 Å, c = 10.216 Å and β = 95.19° (Acta Crystallographica E, 2006; COD 2209764). The relaxed volume is 7.5% smaller. In the measured cell, the relaxed fractional coordinates put every atom but H within 0.10 Å of its measured place, and every H within 0.28 Å. A measured place of H is often rough, above all where it was found with X-rays, which hardly see H and put it too near the atom that it is bonded to."], "notes_on_the_results": {"notes": ["DFT reaches this structure both by itself and after a learned potential has taken the relaxation's first steps. No distortion of lower symmetry was looked for, except any that an order of spins or orbitals brings, so the crystal may be unstable against one.", "Its volume ends 7% smaller than in the measured structure from which it began. The calculation leaves out thermal and zero-point expansion.", "The strongest bonds, judged by their lengths, form separate C₈H₁₂N₂S₄ groups, and the shortest contact between those is H–H at 2.19 Å. Between atoms other than H it is C–N at 3.39 Å.", "No moments survive from a start with parallel spins.", "The band gap is indirect, from the zone-boundary point k = (0.5, 0, 0) to a point near k = (0.41, 0, −0.16). At their nearest, the two edges' k-points lie 0.15 Å⁻¹ apart. The least direct gap lies at the zone-boundary point k = (0.5, 0, 0). Here k is in the reciprocal axes of the conventional cell."]}, "run_times": {"relaxation_and_ground_state": ["The learned potential PET-MAD, first guess at the structure, which DFT may not use (52 atoms): 20 s on 4 vCPUs (Intel Xeon).", "r²SCAN+rVV10 single point, 2 runs (52 atoms, 16 k-points, spin-polarised): 12 s each on 16 vCPUs (AMD EPYC).", "r²SCAN+rVV10 relaxation, 4 runs (52 atoms): from 9 s (20 k-points, 2 steps) to 37 s (16 k-points, 14 steps) on 16 vCPUs (AMD EPYC), summing to 94 s.", "r²SCAN+rVV10 single point with band energies, 2 runs (52 atoms, 20 k-points): 9 s (bands at 15 k-points) and 18 s (bands at 55 k-points) on 16 vCPUs (AMD EPYC).", "Together these used 40 vCPU-minutes."]}}